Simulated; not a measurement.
{"formula": "Sr2CuZnO2Se2", "space_group": "P3m1", "property": "surface energy and work function", "of": {"face": "(1 0 -1 0)", "terminations": ["CuO (out of CuZnO2), with SrSe at 1.16 Å beneath it as cut", "ZnO (out of CuZnO2), with SrSe at 1.16 Å beneath it as cut"]}, "method": {"name": "r²SCAN on a slab", "program": "dft", "known_error": "In our r²SCAN tests on four faces of Fe and Ni, work functions were 0.25 to 1.0 eV too low, and Fe's mean surface energy matched measurement; other magnets' are untested."}, "notes": ["The slab was started in the crystal's magnetic order, and no other was tried at the face.", "The surface stress is rough: in our test on one face of a metal, it went from 0.8 to 1.9 N/m with the mesh and the thickness.", "The cut shares one plane's atoms unevenly between the two sides, and a face that ends in a whole plane can have very different values.", "The cut breaks 4.3 Sr–O (2.40 to 2.42 Å), 4.3 Sr–Se (3.33 to 3.34 Å), 2.1 Cu–Se (2.44 Å) and 2.1 Zn–Se (2.49 Å) bonds per nm², for the two new faces together.", "The slab's two sides differ, so its energy and stress are their means, and any pair of numbers is in the order of the terminations.", "The slab is bare and stoichiometric. A learned potential (PET-OMat) chose its cut and starting positions, from which r²SCAN relaxed it, with its middle held. A reconstruction may have been missed, and no other thickness was tried.", "The remaining notes are on the crystal's structure and ground state.", "r²SCAN binds monovalent Cu in oxides too weakly against divalent Cu and the metal, by about 0.1 eV for each Cu atom in our test against measurement. So it makes Cu₂O unstable against CuO and Cu, though the real one is stable."], "caution": "The crystal's structure or ground state is in some doubt; see the notes after the results.", "values": {"mean_surface_energy_J_per_m2": 0.54, "work_function_eV": [4.87, 4.55], "mean_tensile_surface_stress_averaged_over_directions_N_per_m": 0.0, "outer_atoms_move_out_from_slab_middle_A": [{"Cu": -0.78, "O": -0.44}, {"Zn": -0.64, "O": -0.42}]}, "structure": {"cell": {"a": 4.001, "c": 11.68}, "sites": [["Sr", "1a", 0, 0, 0], ["Sr", "1b", "1/3", "2/3", 0.4915], ["Cu", "1c", "2/3", "1/3", 0.219], ["Zn", "1c", "2/3", "1/3", 0.7139], ["O", "1c", "2/3", "1/3", 0.057], ["O", "1c", "2/3", "1/3", 0.5519], ["Se", "1a", 0, 0, 0.2851], ["Se", "1b", "1/3", "2/3", 0.7942]], "relaxed_in": "r²SCAN", "starting_structure": "a calculated one from the Open Quantum Materials Database", "slab": {"atoms": 32, "thickness_A": 13.9, "surface_cell": {"a": 4.0, "b": 11.68, "gamma": 90.0}}}, "ground_state": {"method": "r²SCAN", "program": "dft", "energy_above_hull_meV_per_atom": 53, "magnetic_order": "ferromagnetic", "kind_of_order_is_decided_in_this_method": false}, "notes_on_the_results": {"notes": ["The remaining notes are on the crystal's structure and ground state.", "The magnetic order is undecided, since the lowest states are too close to rank with confidence. DFT often gives a metal weak moments that the real one lacks, so this one's may not be real."]}, "run_times": {"this_property": ["The learned potential PET-OMat, first guess at the structure, which DFT may not use (8 atoms): 9 s on 4 vCPUs (Intel Xeon).", "The learned potential PET-OMat, screening and relaxations of candidate slabs, 3 runs (at most 96 atoms): from 44 s (1 face) to 7.2 min (13 faces) on 16 vCPUs, summing to 9.4 min.", "r²SCAN relaxation in a fixed cell, 6 runs (spin-polarised, cell with vacuum): from 10 s (8 atoms, 81 k-points, 5 steps) to 10 min (64 atoms, 15 k-points, 9 steps) on 16 vCPUs (AMD EPYC), summing to 17 min.", "r²SCAN single point, 7 runs (spin-polarised): from 31 s (8 atoms, 1,176 k-points) to 8.9 min (64 atoms, 35 k-points, cell with vacuum) on 16 vCPUs, summing to 24 min.", "r²SCAN single point, 3 runs (8 atoms): from 12 s (196 k-points, cell with vacuum) to 34 s (1,176 k-points) on 4 vCPUs, summing to 77 s.", "Together these used 13 vCPU-hours.", "These runs were for 5 cuts of its faces together."]}}